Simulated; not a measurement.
{"formula": "Ta2O5", "space_group": "C2/c", "property": "point defect", "of": {"defect": "Na on Ta's site"}, "method": {"name": "r²SCAN supercell at one k-point, searched from several starting structures in PBEsol, corrected for its size, and set against HSE06's band edges, with the energies of the states that are stable or nearly so from a larger supercell of 168 atoms", "program": "VASP 6.6.1, with our DFT code for the band edges and the permittivity, and pydefect 0.10.1 for the correction", "known_error": "This sort of defect wasn't checked systematically, but donors' levels deeper than 0.1 eV were 0.4 eV from measured ones on average, and anion vacancies' 0.6 eV; formation energies were 0.5 eV off for Schottky and Frenkel pairs, nearly all in halides, and a like calculation of neutral oxygen vacancies was 0.8 eV off; those tests had no larger supercell."}, "notes": ["Charges from +4 to −4 were calculated, in a supercell of 70 atoms whose images lie 9.7 Å apart. There, at one mean-value k-point, away from Γ, VASP relaxed 114 defect structures with PBEsol, and then, with r²SCAN, the best at each charge that the defect held. A relaxation stops, often at its first step in the second functional, once it is predicted to gain under 4 meV more in the first or 8 meV in the second, and that gain is counted. One that runs out of steps may have up to 50 meV left. The size correction (after Kumagai and Oba) uses a static permittivity of 20 to 47 by axis.", "This Na has no valence electron left to give once the defect's charge is −4, so at 0 the further holes are on the host's atoms. Only the nearest neighbours are listed, so longer bonds may be left out. In such a compound of Ta, HSE06's gap may be too wide as well as too narrow, and the levels' depths err with it. The edges' error also passes into the formation energies of charged states, and of those with a shallow or localised carrier.", "The remaining notes are on the crystal's structure and ground state.", "In a wide-gap oxide of Ti, V, Nb, Ta, Mo or W, the gap in r²SCAN is typically 0 to 15% below the measured edge of absorption, by our tests."], "values": {"host_band_gap_eV": 4.69, "stable_charges": null, "transition_levels": [{"charges": "0/-1", "above_valence_band_eV": 1.69, "below_conduction_band_eV": 3.0}, {"charges": "-1/-2", "above_valence_band_eV": null, "below_conduction_band_eV": null}, {"charges": "-2/-4", "above_valence_band_eV": null, "below_conduction_band_eV": null}], "formation_energy_with_fermi_level_at_valence_band_top_eV": {"0": 6.71, "-1": 8.4, "-2": null, "-4": 13.57}, "formation_energy_with_fermi_level_in_mid_gap_eV": 4.18, "growth_for_these_energies": {"favours_the_defect": "most", "chemical_potentials_from_elements_at_0_K_eV": {"Na": -3.27, "Ta": -8.07}, "in_equilibrium_with": ["O₂ gas at 1000 K and 1 bar", "solid Na₂Ta₄O₁₁ from the Materials Project"]}, "unpaired_electrons": {"0": 0, "-1": 1, "-2": 0, "-4": 0}}, "structure": {"cell": {"a": 12.82, "b": 4.867, "c": 5.534, "beta": 103.83}, "sites": [["Ta", "8f", 0.1403, 0.2463, 0.2653], ["O", "4e", 0, 0.1032, 0.25], ["O", "8f", 0.1103, 0.4452, 0.975], ["O", "8f", 0.2049, 0.0707, 0.6276]], "relaxed_in": "r²SCAN", "starting_structure": "a calculated one from the Open Quantum Materials Database"}, "ground_state": {"method": "r²SCAN", "program": "our DFT code", "energy_above_hull_meV_per_atom": 0, "magnetic_order": "none"}, "notes_on_the_results": {"notes": ["Aligned by the mean electrostatic potential, HSE06's valence-band top lies 0.72 eV below r²SCAN's, and its conduction-band bottom 0.33 eV above r²SCAN's, whose gap is 3.64 eV with the supercell's settings. These values leave out spin–orbit coupling, which narrows the ground state's gap by 0.04 eV. Unless it is said below, a deep level stays put while those edges move, so its depth changes by that edge's shift.", "With r²SCAN, VASP also relaxed the states that are stable or nearly so in a larger supercell, of 168 atoms whose images lie 12.8 Å apart, and corrected them likewise. That changed their energies by +0.81 eV at +4, +0.52 eV at +3, +0.29 eV at +2, +0.22 eV at +1, +0.09 eV at 0, +0.03 eV at −1, +0.08 eV at −2, +0.22 eV at −3, +0.18 eV at −3 with the hole trapped and +0.31 eV at −4. The results include those changes, while the structures, the relaxation that follows a capture and any other state's energy are the first cell's. Counting from the valence-band top, the first cell alone gave (+4/+3) at 0.65 eV; (+3/+1) at 0.90 eV; (+1/0) at 1.35 eV; (0/−4) at 1.66 eV. Not all of that is settled. A still larger cell might move (+4/+3), (+3/+1), (+1/0) and the formation energy by up to as much again, either way.", "At a charge of −4, it has 6 O at 2.12 to 2.34 Å, where Ta had 6 O at 1.84 to 2.15 Å. At a charge of −1, with one unpaired electron and 69% of the atoms' spin on one O, it has 6 O at 2.15 to 2.20 Å, where Ta had 6 O at 1.84 to 2.15 Å, and lies 0.3 Å off the site, and one O atom has moved 1.4 Å off its site, and two O have formed a bond of 1.38 Å. At a charge of 0, it has 6 O at 2.14 to 2.34 Å, where Ta had 6 O at 1.84 to 2.15 Å, and one O atom has moved 1.9 Å off its site, and two O have formed a bond of 1.46 Å. At a charge of +1, with one unpaired electron and 85% of the atoms' spin on three O, it has 6 O at 2.15 to 2.39 Å, where Ta had 6 O at 1.84 to 2.15 Å, and lies 0.3 Å off the site, and one O atom has moved 1.6 Å off its site, and two O have formed a bond of 1.37 Å. At a charge of +3, with one unpaired electron and 76% of the atoms' spin on two O, it has 4 O at 2.12 to 2.50 Å, where Ta had 6 O at 1.84 to 2.15 Å (of which 2 O are now 2.82 to 2.94 Å away), and lies 0.5 Å off the site, and one O atom has moved 1.8 Å away from the defect's site, and two O have formed a bond of 1.35 Å.", "At a charge of +2 it or the atoms near it can rearrange, but the best such structure that was found misses being stable by 0.38 eV where it comes nearest: it has 5 O at 2.10 to 2.29 Å, where Ta had 6 O at 1.84 to 2.15 Å (of which 1 O is now 2.71 Å away), and one O atom has moved 2.1 Å off its site, and two O have formed a bond of 1.30 Å.", "The following capture's numbers are only for information, and aren't settled, since the energy of one of its two charges isn't. At a charge of −1 the defect can capture an electron from the conduction-band bottom, which frees 2.53 eV. The atoms then move, by 12.6 amu^½ Å in mass-weighted distance, and give 1.82 eV to phonons, so the emission peaks at 0.71 eV. Of that relaxation, 0.30 eV is the correction for the cell's size, mostly for the ions' polarisation beyond it. The motion and its forces are only those within the cell. By the forces that set off that motion, the phonons' mean energy is 42 meV, and so the Huang–Rhys factor is 43. That makes the band 0.65 eV wide at half its height in the cold, and 0.79 eV at 300 K. The two states' parabolas cross 0.07 eV up, which is the classical barrier to capture without light. Any error in HSE06's gap passes into these energies. This capture is at the level (−1/−2), 2.17 eV above the valence-band top and 2.53 eV below the conduction-band bottom. That isn't among the levels above, since the state at a charge of −2 misses being stable by 0.44 eV where it comes nearest. In that state, it has 6 O at 2.09 to 2.31 Å, where Ta had 6 O at 1.84 to 2.15 Å, and lies 0.3 Å off the site, and one O atom has moved 0.8 Å off its site, and two O have formed a bond of 1.48 Å.", "At a charge of +1, but for the move of the valence-band top to HSE06's, holes are bound hardly more deeply than in the perfect crystal, if at all, and may lie on the host. So that charge isn't counted. The closed shell at a charge of +2 came out unstable beside a stable open one, from whose structure it wasn't started. So a lower form or spin of it may have been missed, and its energy and levels aren't settled. The closed shell at a charge of −2 came out unstable beside a stable open one, from whose structure it wasn't started. So a lower form or spin of it may have been missed, and its energy and levels aren't settled. Whether a charge more positive than 0 is stable isn't known, since that turns on an energy that this method can't give.", "These numbers aren't settled, and are only for information. The charges that came out stable are +4, +3, +1, 0, −1 and −4. With the Fermi level at the valence-band top, the formation energy came out at 3.62 eV at a charge of +4, 3.99 eV at +3, 5.12 eV at +2, 5.49 eV at +1 and 10.57 eV at −2. Counted from the valence-band top, the runs put the level (+4/+3) at 0.37 eV, the level (+3/+1) at 0.75 eV, the level (+1/0) at 1.23 eV and the level (−1/−4) at 1.72 eV.", "With the Fermi level at the valence-band top, the formation energy is 11.96 eV at a charge of −3. By these runs that charge is never stable.", "O₂ is taken as no richer than at 1000 K and 1 bar, and all else is at 0 K. With the Fermi level less than 1.30 eV below the conduction-band bottom its energy is below zero, so it would form until it had pushed the Fermi level back.", "This defect has no settled list of stable charges in r²SCAN, HSE06 or DD-RSH-CAM, so the functionals aren't compared on those, or on whether it has donor or acceptor levels. The one level that can be compared is (0/−1): r²SCAN, HSE06 and DD-RSH-CAM put it 36%, 39% and 40% of the way up their gaps, and differ by 4% of the gap. Levels that aren't settled in r²SCAN, HSE06 or DD-RSH-CAM are left out of this comparison, and the functionals may differ more on those. These results aren't independent: each hybrid starts from r²SCAN's structures and spins and tries no other charge, and r²SCAN takes HSE06's band edges.", "Across a series of dopants on Ta's site in this crystal, r²SCAN, HSE06 and DD-RSH-CAM mostly agree on the trend of the levels that all three give as values. Among 12 dopants, 37 pairs of those levels have the same charges and lie at least 5% of the gap apart in some functional, and all three put 31 of these pairs in the same order. That leaves out any level that one of them doesn't settle, on which they may agree less. On whether a dopant can turn positive, negative, both or neither anywhere in the gap, they agree for 11 of the 12 whose stable charges all three give."]}, "run_times": {"this_property": ["Our DFT code, r²SCAN single point (14 atoms, 60 k-points): 4 s on 4 vCPUs (AMD EPYC).", "Our DFT code, HSE06 single point with band energies (14 atoms, 36 k-points, bands at 7 k-points): 61 s on 16 vCPUs (AMD EPYC).", "Our DFT code, r²SCAN single point with band energies (14 atoms, 120 k-points, bands at 4 k-points): 8 s on 4 vCPUs (AMD EPYC).", "Our DFT code, r²SCAN DFPT Γ-point phonons, permittivity and Born charges with their ground state (14 atoms, 60 k-points, further k-points of its own for the field's response): 23 s on 16 vCPUs (AMD EPYC).", "pydefect, finite-size charge corrections, 117 runs: 2 to 5 s each on 4 vCPUs, summing to 4.4 min.", "Its runs, timed or not, include those on the perfect crystal, and any on an element, but not those behind its hull of competing phases."]}}